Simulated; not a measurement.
{"formula": "In2TiO5", "space_group": "Pnma", "property": "point defect", "of": {"defect": "Ti on In's site", "site": ["In", "4c", 0.1725, 0.25, 0.7395]}, "method": {"name": "HSE06 supercell at one k-point, with the atoms held where r²SCAN left them after a search in PBEsol, and corrected for its size", "program": "VASP 6.6.1, with our DFT code for the band gap and the permittivities, and pydefect 0.10.1 for the correction", "known_error": "This sort of defect wasn't checked systematically, but donors' levels deeper than 0.1 eV were 0.3 eV from measured ones on average, and anion vacancies' 0.5 eV."}, "notes": ["Charges from +1 to −1 were calculated, in a supercell of 128 atoms whose images lie 10.1 Å apart. There, at one mean-value k-point, away from Γ, VASP relaxed nine defect structures with PBEsol, and then, with r²SCAN, the best at each charge that the defect held. A relaxation stops, often at its first step in the second functional, once it is predicted to gain under 4 meV more in the first or 8 meV in the second, and that gain is counted. One that runs out of steps may have up to 50 meV left. The size correction (after Kumagai and Oba) uses a static permittivity of 18 to 28 by axis. Of two sites it is on the one that is lowest at a charge of +1, by 0.48 eV in PBEsol. Its other charges were started only there, and on another site its levels may differ.", "Only the nearest neighbours are listed, so longer bonds may be left out.", "In such a compound of Ti, HSE06's gap may be too wide as well as too narrow, and the levels' depths err with it.", "The remaining notes are on the crystal's structure and ground state.", "The gap in r²SCAN is typically 20 to 30% too narrow, by our tests."], "caution": "Some of these results are doubtful; see the notes after them.", "values": {"host_band_gap_eV": 3.69, "stable_charges": [1, 0], "further_charges_may_be_stable": true, "transition_levels": [{"charges": "+1/0", "above_valence_band_eV": 3.16, "below_conduction_band_eV": 0.53}]}, "structure": {"cell": {"a": 7.277, "b": 3.5, "c": 14.955}, "sites": [["In", "4c", 0.0999, 0.25, 0.0835], ["In", "4c", 0.1725, 0.25, 0.7395], ["Ti", "4c", 0.1088, 0.25, 0.4222], ["O", "4c", 0.2411, 0.25, 0.3195], ["O", "4c", 0.3464, 0.25, 0.4957], ["O", "4c", 0.3714, 0.25, 0.1487], ["O", "4c", 0.4264, 0.25, 0.9545], ["O", "4c", 0.4391, 0.25, 0.6756]], "relaxed_in": "r²SCAN", "starting_structure": "a calculated one from the Materials Project"}, "ground_state": {"method": "r²SCAN", "program": "our DFT code", "energy_above_hull_meV_per_atom": 0, "magnetic_order": "none"}, "notes_on_the_results": {"notes": ["VASP then ran HSE06 on three of the defect's structures and on the perfect cell, with the atoms held. Those are the states that were stable in r²SCAN or might become so, and the hybrid hasn't tested any other charge. The valence-band top is the perfect cell's highest level, moved by r²SCAN's step from its k-point to the true top, and the gap of 3.7 eV is HSE06's by our DFT code.", "As the Fermi level rises through the gap, the defect's charge goes from +1 to 0. (+1/0) lies 3.16 eV above the valence-band top and 0.53 eV below the conduction-band bottom. No negative state was found to be stable in the gap (but no starting structure put a second electron into the first one's distortion).", "Counting from the valence-band top, the study from r²SCAN's energies, in the same gap, has (+1/0) at 3.06 eV. That study's energy at a charge of 0 isn't plain r²SCAN's, whose self-interaction tends to spread a carrier. The trapped electron's energy is taken from its orbital, as calculated in the same structure without that carrier.", "At a charge of +1, it has 6 O at 1.95 to 2.11 Å, where In had 6 O at 2.12 to 2.24 Å. At a charge of 0, with one unpaired electron and 90% of the atoms' spin on one Ti, it has 6 O at 1.98 to 2.20 Å, where In had 6 O at 2.12 to 2.24 Å.", "With self-interaction taken out, the study in r²SCAN traps an electron 0.63 eV from the conduction-band bottom, at a charge of 0. Methods can differ by half an eV or more on such a carrier, even on one structure.", "Where Ti has a partly filled d or f shell, its levels are less sure, since its structures and spins are r²SCAN's, and a hybrid too can misplace such a shell. At a charge of −1 the extra electrons spread widely from each of the search's usual starting structures that settled in PBEsol, whose conduction band lies too low. So four distorted starting structures were relaxed again at a k-point where that band lies 0.78 eV higher. None gave a settled structure with those electrons localised in the gap. A DX centre isn't ruled out."]}, "run_times": {"this_property": ["Our DFT code, r²SCAN single point (32 atoms, 30 k-points): 18 s on 4 vCPUs (AMD EPYC).", "Our DFT code, HSE06 single point with band energies (32 atoms, 30 k-points, bands at 3 k-points): 3.9 min on 16 vCPUs (AMD EPYC).", "Our DFT code, r²SCAN single point with band energies (32 atoms, 64 k-points, bands at 4 k-points): 13 s on 16 vCPUs (AMD EPYC).", "Our DFT code, r²SCAN DFPT Γ-point phonons, permittivity and Born charges with their ground state (32 atoms, 42 k-points, further k-points of its own for the field's response): 1.8 min on 16 vCPUs (AMD EPYC).", "pydefect, finite-size charge corrections, 15 runs: 2 to 5 s each on 4 vCPUs, summing to 43 s.", "Its runs, timed or not, include those on the perfect crystal, and the semilocal search for the defect's structures."]}}